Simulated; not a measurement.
{"formula": "Sc2FeSn2", "space_group": "C2/m", "property": "band gap", "method": {"name": "HSE06, without phonons or spin–orbit coupling", "program": "dft", "known_error": "In our tests HSE06 closed several narrow gaps, of up to 0.3 eV, and an optical one of 0.75 eV. A zero can also be false where the real crystal has a lower symmetry."}, "notes": ["The remaining notes are on the crystal's structure and ground state.", "r²SCAN puts the magnetic metals Cr, Fe and Co too low in energy beside many of their compounds, so one that has been made can seem unstable, most of all where that element is among its competing phases.", "r²SCAN can give a metal moments that are too large, or that the real one lacks, and can choose the wrong order."], "structure": {"cell": {"a": 10.645, "b": 4.318, "c": 10.378, "beta": 116.73}, "sites": [["Sc", "4i", 0.0219, 0, 0.3414], ["Sc", "4i", 0.1759, 0, 0.1024], ["Fe", "4i", 0.2913, 0, 0.6426], ["Sn", "4i", 0.35, 0, 0.416], ["Sn", "4i", 0.4675, 0, 0.1225]], "relaxed_in": "r²SCAN", "starting_structure": "a calculated one from the Open Quantum Materials Database"}, "values": {"band_gap_eV": 0.0}, "ground_state": {"method": "r²SCAN", "program": "dft", "energy_above_hull_meV_per_atom": 137, "band_gap_eV": 0.0, "band_gap_with_spin_orbit_eV": 0.0, "magnetic_order": "antiferromagnetic"}, "run_times": {"this_property": ["HSE06 single point with band energies (20 atoms, 54 k-points, bands at 10 k-points, spin-polarised): 3.1 min on 32 vCPUs (Intel Xeon).", "HSE06 single point (20 atoms, 54 k-points, spin-polarised): 1.9 min on 32 vCPUs (Intel Xeon).", "Together these used 2.7 vCPU-hours."]}}